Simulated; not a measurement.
{"film": "Ru", "face": "Ru(10-15)", "precursor": "Ru(dmpd)2", "co_reactants": ["O3"], "abbreviations": {"dmpd": "2,4-dimethylpentadienyl, C7H11", "Hdmpd": "2,4-dimethyl-1,3-pentadiene, C7H12"}, "about": "A calculated cycle of thermal atomic layer deposition (ALD), in growth on one face of the film itself, so it says nothing of nucleation on another material. Its values are calculated, and use a measurement only where they say so. The precursor and the process may never have been tried, and volatility wasn't calculated. * marks an adsorbed species, (g) a gas and (s) a solid. Formulas show which atoms are joined, and no multiple bonds.", "caveat": "In rev-vdW-DF2's tests of this slab with Cl, CO and an adatom, a finer k-mesh than the energies' moved an energy of adsorption by up to 0.01 eV (0.6%), a wider cell (where the site was the same) by 0.01 eV (0.6%), and more held layers by 0.13 eV (7.0%), where the percentages are of those energies' mean size.", "series": ["Thermal ALD on Ru(10-15) with O3, in which the metal's precursor changes", "Thermal ALD on Ru(10-15) from Ru(dmpd)2, in which the co-reactant changes", "Thermal ALD from Ru(dmpd)2 and O3, in which the film or its face changes"], "conditions": "Ru(dmpd)2 at 10 Pa for 2 s, then O3 at 100 Pa for 10 s, each followed by 5 s in vacuum.", "method": {"slab": "The slab was cut from the crystal at rev-vdW-DF2's lattice (a = 2.711, c = 4.276 Å), and is 7.2 Å thick, with its lowest 50% of atoms held. It has narrow (0001) terraces, between steps of both close-packed sorts.", "dft": "Plane-wave PAW DFT in our DFT code. Each adsorbed fragment and each step was calculated alone on a slab about 11 to 14 Å wide. Learned potentials proposed poses and paths, and rev-vdW-DF2 gave the structures and the adsorbates' harmonic vibrations. r²SCAN+rVV10, optB88-vdW and RPBE are single points on those. optB88-vdW is close kin to rev-vdW-DF2, so their agreement shows little. RPBE has no dispersion, and can leave a molecule unbound on those structures, which acts as a false barrier to its landing, so its kinetics means little for bulky precursors.", "network": "The steps were listed by rule: the loss of each ligand, the scissions of small fragments, chosen transfers of H and of ligands, and the ways to volatile products. A step outside that list may be faster. A metal complex or silane that any of our cycles doses is taken only in the pose in which it lands, even where a step makes it on the face. Some have a form that is lower by 0.2 to about 2 eV, so such a step can be far too slow. A larger ligand breaks down only by the one or two routes that a rough search with the learned potential PET-MAD found easiest, and takes H in one order. That choice matters: for one Ru precursor, adding other cycles' carbon fragments cut the growth 7 to 600 times, and the precursor's own deposition thousands of times.", "rates": "Harmonic transition-state theory, on the adsorbates' own modes less a saddle's lowest, with those under 50 cm⁻¹ raised to that, and ideal gases with their full entropy. There's no tunnelling, and equivalent paths count once. Diffusion and a molecule's landing in its adsorbed state are assumed to have no barrier. An atom joins or leaves a solid, with no barrier, as a bare adatom. On a flat face a lone one usually lies well above the solid, so the last ligand may leave more easily at a real step or island. A metal atom can also do so with one of the face's O, as at a kink, and in a further run with one halogen. Either can give etching, which may or may not be real. Where DFT's layers of a compound film's own elements, or of Al or Zn, gather into islands, atoms also pass straight between those and the solids, which can speed etching as well as growth, though a step's values are a lone adatom's. Other atoms first have to leave theirs.", "simulation": "Our own mean-field rate equations, with 15 sites a nm² and nothing fitted to measurements, ran from the clean face for up to 100 cycles. Residues can go on building up for thousands, so even a growth that isn't marked as still changing may later fall, or stop. By-products never return, one with a metal, Si or B but no C or H leaves no faster than its vapour pressure in that functional allows (where it isn't also a reactant, and the calculated solids and 100 Pa of O2 can make it up; RPBE's is often many powers of ten above the others', and can give false etching), and the face keeps its structure. In a cycle, residues stay on top and block the face, and a solid that their chemical potentials favour is only noted. The precursor was also run by itself, on the steps that all its cycles on this face share, and once more with its metal's carbides, nitrides, oxides and phosphides free to grow and one atomic layer of the film within reach. Any carbon of its own can also become graphite, with no barrier, in a third such run, and in no other. In those three its own O, and its N except on a nitride, are crowded as its other fragments are. No other solid has a surface of its own, so the model can miss the growth of an oxide that ends a real window. The cycles ended sooner only where they repeated exactly, or were very slow to integrate. Any others are marked as still changing if their deposit varied by over 5% plus 0.005 atoms a nm² in the last 30, unless they swing. A swing's mean can depend on the time steps. Bare foreign adatoms that are under 1e-20 a site name no solid, unless the face also holds islands of them, or bare carbon chains.", "crowding": "A fragment's binding weakens as in DFT's layers of it, or of one with the same two or more atoms other than H, and steeply beyond the densest, which a small cell can make too sharp for a large ligand. Any other, and NH3, is raised by the layer's spreading pressure times its van der Waals footprint, and if it's volatile by at most its binding. Any attraction in DFT's layers is left out, unless single atoms gather into islands. A gas with a calculated vapour pressure counts as volatile above 1e-4 Pa, a sharp switch that can itself start or stop the growth. Only this cycle's own layers lend their curves, so another cycle on this face may crowd the same fragment differently. A molecule that may lie on top of the layer takes almost no room, so one that evaporates slowly can pile up past a layer. A metal complex's saddle is raised as its reactants are, and any other by the mean of its two sides. There are no hydrogen bonds between unlike species, so NH3 and H2O are hindered too much. In 5678 of our rev-vdW-DF2 calculations of a fragment or a saddle in a layer of another, made after this rule was chosen, the mean rise was 0.52 eV, and 0.80 eV by this rule, whose mean error was 0.50 eV (77% of the rises' mean size). 40% of those layers were of O, CO, Cl or F, and 75% on pure metals. A full layer can jam, since a step's products need their whole size in it, which can give a false lack of growth. Growth can be very sensitive to those sizes: making one residue 7% smaller cut one cycle's a hundredfold, and giving fragments that differ only in H their own sizes, in place of one, moved some onsets by over 200 K, in several functionals alike. The model also assumes that H crowds only H, that bare metal atoms crowd only each other, that a co-reactant's own O, N, halogen, Si, B, Al or Zn species crowd only each other (but for O beside a halide or oxide precursor), and that all the rest crowd each other. In DFT's layers those groups do crowd each other. The assumption stands in for a real layer's defects and for reactions on top of it, so the groups' amounts can add up to more than a real face holds. One further run has a single group. Where a layer was calculated in two cells, and its lone fragment binds more strongly in the wider one than in the narrower, that gain is left out, as is any smaller repulsion. Here an adsorbed metal atom with two or more O and nothing else is crowded as those O are, since by its footprint it would take the place of a layer of O. DFT's few cells of such oxides among O crowd them less than that, so their escape may be underestimated."}, "checks_against_measurements": ["This model missed our pass mark against published processes (70% of each outcome right, and temperatures within 50 K, better than guessing their median and 75% in order). So did an earlier version, whose cases guided its changes. It ran at its own doses, on flat faces, and is fitted to no case, but wasn't built blind to any. Growth counted, self-limited or not, at any temperature that the paper tried, unless one foreign solid stayed favoured. The figures are rev-vdW-DF2's. Its new cases are too few for a pass. Of 6 processes that grew the metal, it grew it in 3, but all of those are just old cases with one more dose. In 6 that grew an oxide or a nitride, it grew no metal, but nothing else either. For 7 precursors, its temperatures of decomposition were a mean 219 K from the published ones (42% of the absolute temperature; +162 K with its sign), or 120 K (23%; +40 K) if their carbon can become graphite, against 85 K for guessing their median. Many of the published ones are only upper bounds, and one is disputed. On the old cases, which are no test of the changes, it grew the metal in 19 of the 24 that did (RPBE in 4, and rev-vdW-DF2 in 2 if every adsorbate crowds every other), and wrongly in 3 of the 11 that didn't. It was off by 78 K (16%; +58 K) in 18 lowest reported temperatures of growth, against 47 K for guessing, and by 267 K (50%; +255 K) in 8 of decomposition, or 126 K (24%; +37 K) with graphite, against 86 K. Temperatures outside 50 to 650 °C count as those ends, and without graphite 9 of the 15 precursors didn't decompose below 650 °C. Most of the processes that grew the metal burn the ligands of Ru, Rh or Ir, and none confirms the model's growth from a chloride, or of a silicide or an aluminide.", "Against the tabulated enthalpies of 26 whole reactions of 12 precursors (halides, carbonyls and RuO₄), for each molecule of precursor, the mean absolute error was 1.57 eV (47% of the mean size) in rev-vdW-DF2, 1.59 (47%) in r²SCAN+rVV10, 1.94 (57%) in optB88-vdW and 1.76 (52%) in RPBE. Every one was too far uphill in every method, so the methods' spread doesn't show this error. VASP repeated three of them in all but RPBE, and was a further 0.05 to 0.36 eV uphill (2% to 13% of the error). In rev-vdW-DF2, 93 differences between them of over 0.3 eV (5.1 on average) were 15% off, and 95% had the right sign. So rev-vdW-DF2 missed our pass mark (0.5 eV and 15%). For 3 that burn two precursors' ligands, the mean absolute error was 5.53 eV (8.9% of the mean size) in rev-vdW-DF2, 4.46 (7.1%) in r²SCAN+rVV10, 5.67 (9.1%) in optB88-vdW and 4.88 (7.8%) in RPBE. So rev-vdW-DF2 missed our pass mark (the same).", "Against 15 barriers of small molecules on Ru, Rh, Ir and NiAl, derived from measurements (three are those of functionals that match molecular beams, one of them RPBE), the mean absolute error was 0.41 eV (46% of the mean size) in rev-vdW-DF2, 0.50 (55%) in r²SCAN+rVV10, 0.35 (39%) in optB88-vdW and 0.16 (18%) in RPBE. On average rev-vdW-DF2 put the 7 from the gas 0.56 eV (77%) too low, the 5 splittings on the surface 0.29 eV (31%) too low and the 3 recombinations 0.28 eV (22%) too high. In rev-vdW-DF2, 29 differences between them of over 0.2 eV (0.87 on average) were 58% off, and 86% had the right sign. So rev-vdW-DF2 missed our pass mark (0.2 eV and 25%, with differences under 50% off and 85% right in sign). RPBE met it. Trends between faces are barely tested. No measured case had a halogen, a precursor or a large ligand, or was on Mo or a silicide.", "Against 9 binding energies of H, O and small molecules on Ru, Rh and Ir, derived from measurements, the mean absolute error was 0.33 eV (29% of the mean size) in rev-vdW-DF2, 0.49 (43%) in r²SCAN+rVV10, 0.33 (29%) in optB88-vdW and 0.29 (25%) in RPBE. In rev-vdW-DF2, all of them were too strong. RPBE's error is mostly that of NH₃ and two alkanes, which it binds too weakly or not at all. In rev-vdW-DF2, 7 differences between them of over 0.2 eV (0.61 on average) were 25% off, and 100% had the right sign. So rev-vdW-DF2 missed our pass mark (0.2 eV and 25%, with differences under 50% off and 85% right in sign). Trends between faces are barely tested. No measured case had a halogen, a precursor or a large ligand, or was on Mo or a compound."], "this_network": {"fragments": 93, "steps": {"with a saddle": 165, "with no saddle on their lowest proposed path": 2, "with an estimated top": 3}, "layers": 11}, "how_steps_are_given": "Each functional's list is the reaction energy and the barrier (electronic, in eV), and log10 of the rate constant per second at 200, 300 and 400 °C. All are for the bare face, and count from reactants that lie apart, so crowding changes them. A rate is the constant times each reactant's coverage, and a landing's is for one site at its dose's pressure. The bonds and the prefactor are rev-vdW-DF2's, and the prefactor goes with the electronic barrier at 300 °C. The lists of fastest steps rank only scissions, chosen transfers and desorption, and not additions or most other reverse steps, which may be faster.", "cycle": {"simulation": "rev-vdW-DF2's at 300 °C", "outcome": "self-limited growth", "its last cycle's balance for each Ru atom, to two figures, without traces but with side reactions, which an endless supply of gas can make huge": "Ru(dmpd)2(g) + 5.1e+06 O3(g) → Ru(s) + 0.69 Hdmpd(g) + 6.1 CO2(g) + 3.1 CO(g) + 5.8 H2(g) + 7.7e+06 O2(g) + 1.1 H2O(g)", "route": "One closed route along that cycle's net flows, for one unit of Ru. Others run beside it, so its net reaction needn't be the balance.", "net": {"reaction": "Ru(dmpd)2(g) + 7/9 O3(g) → Ru(s) + 11/6 Hdmpd(g) + 7/6 CO2(g)", "electronic energy, and free energy at 200, 300 and 400 °C with each gas at 1 bar, in eV": {"rev-vdW-DF2": [-6.66, -7.9, -8.17, -8.43], "r²SCAN+rVV10": [-6.89, -8.14, -8.41, -8.67], "optB88-vdW": [-6.75, -8.0, -8.26, -8.52], "RPBE": [-7.25, -8.49, -8.76, -9.02]}, "agreement": "The functionals agree on the sign at 300 °C, where they differ by up to 0.59 eV, or 7% of its mean size.", "by_other_methods": {"about": "Enthalpy at 298 K, partly from measurement. The gases and the solid's free atoms are in each method, in Gaussians, with rev-vdW-DF2's vibrations. The atoms condense by their elements' measured enthalpies of sublimation (CRC Handbook, 2000), and a compound forms from its elements in rev-vdW-DF2. It has no spin–orbit coupling, whose lowering of a heavy atom would put deposition further downhill. No rate or simulation uses it. Against the tabulated enthalpies of 12 reductions of gaseous halides and oxides by H₂, the mean absolute error was 0.46 eV (20% of the mean size) in ωB97M-V, 0.55 (23%) in ωB97M(2) and 0.35 (15%) in CCSD(T). So ωB97M-V missed our pass mark (0.5 eV and 15%). On the 26 reactions by which the slabs' methods were checked, the mean absolute error was 0.72 eV (21% of the mean size) in ωB97M-V, 0.85 (25%) in ωB97M(2) and 0.32 (9.4%) in CCSD(T). On the 3 that burn ligands, the mean absolute error was 1.68 eV (2.7% of the mean size) in ωB97M-V, 1.68 (2.7%) in ωB97M(2) and 0.32 (2.1%) in CCSD(T) (on the 1 that gave a value). No scored case had Rh or Ir.", "enthalpy_at_25_°C_eV": {"CCSD(T)": -6.91, "ωB97M-V": -7.65, "ωB97M(2)": -6.75}}}, "doses": [{"dose": "Ru(dmpd)2", "sum": "Ru(dmpd)2(g) → Ru(s) + 11/6 Hdmpd(g) + 7/12 C2*", "steps": [{"step": "Ru(dmpd)2(g) → Ru(dmpd)2*", "rev-vdW-DF2": [-4.76, 0.0, 3.7, 3.6, 3.6], "r²SCAN+rVV10": [-5.45, 0.0, 3.7, 3.6, 3.6], "optB88-vdW": [-4.5, 0.0, 3.7, 3.6, 3.6], "RPBE": [-1.31, 0.0, 3.7, 3.6, 3.6]}, {"step": "Ru(dmpd)2* → Ru(dmpd)* + dmpd*", "note": "Its top is the highest of several saddles.", "rev-vdW-DF2": [-2.25, 0.26, 10.1, 10.5, 10.7], "r²SCAN+rVV10": [-2.39, 0.33, 9.4, 9.9, 10.2], "optB88-vdW": [-2.39, 0.22, 10.5, 10.8, 11.0], "RPBE": [-2.77, 0.17, 11.0, 11.2, 11.4], "bonds_at_the_saddle": "Ru–C 2.20 Å", "log10_prefactor": 12.7}, {"step": "dmpd* → CH3C(CH)CHC(CH2)CH3* + H*", "times": "1/6", "rev-vdW-DF2": [0.35, 0.79, 6.3, 7.6, 8.5], "r²SCAN+rVV10": [0.31, 0.82, 6.0, 7.3, 8.3], "optB88-vdW": [0.52, 0.83, 5.9, 7.3, 8.2], "RPBE": [0.62, 0.77, 6.6, 7.8, 8.7], "bonds_at_the_saddle": "C–H 1.75 Å", "log10_prefactor": 14.5}, {"step": "CH3C(CH)CHC(CH2)CH3* → CH3C(CH)CHC(CH)CH3* + H*", "times": "1/6", "rev-vdW-DF2": [-0.36, 0.34, 9.5, 10.1, 10.5], "r²SCAN+rVV10": [-0.39, 0.37, 9.2, 9.8, 10.3], "optB88-vdW": [-0.4, 0.32, 9.7, 10.2, 10.6], "RPBE": [-0.4, 0.32, 9.8, 10.3, 10.7], "bonds_at_the_saddle": "C–H 1.59 Å", "log10_prefactor": 13.1}, {"step": "CH3C(CH)CHC(CH)CH3* → CH3C(C)CHC(CH)CH3* + H*", "times": "1/6", "rev-vdW-DF2": [-0.78, 0.25, 11.8, 12.1, 12.3], "r²SCAN+rVV10": [-0.95, 0.25, 11.8, 12.1, 12.3], "optB88-vdW": [-0.5, 0.37, 10.5, 11.0, 11.4], "RPBE": [-0.29, 0.34, 10.9, 11.3, 11.6], "bonds_at_the_saddle": "C–H 1.44 Å", "log10_prefactor": 14.3}, {"step": "CH3C(C)CHC(CH)CH3* → CH3C(CH)CHC(C)CH2* + H*", "times": "1/6", "rev-vdW-DF2": [-0.34, 0.08, 12.6, 12.7, 12.7], "r²SCAN+rVV10": [-0.32, 0.08, 12.6, 12.7, 12.7], "optB88-vdW": [-0.48, 0.12, 12.2, 12.3, 12.4], "RPBE": [-0.63, 0.12, 12.2, 12.3, 12.4], "bonds_at_the_saddle": "C–H 1.42 Å", "log10_prefactor": 13.4}, {"step": "CH3C(CH)CHC(C)CH2* → CH3C(C)CHC(C)CH2* + H*", "times": "1/6", "rev-vdW-DF2": [-0.95, 0.59, 8.1, 9.0, 9.7], "r²SCAN+rVV10": [-1.08, 0.63, 7.7, 8.7, 9.4], "optB88-vdW": [-0.85, 0.65, 7.5, 8.5, 9.2], "RPBE": [-0.65, 0.65, 7.5, 8.5, 9.2], "bonds_at_the_saddle": "C–H 1.66 Å", "log10_prefactor": 14.2}, {"step": "CH3C(C)CHC(C)CH2* → CH3C(C)CH* + CH2CC*", "times": "1/6", "rev-vdW-DF2": [0.24, 1.2, 1.1, 3.3, 4.9], "r²SCAN+rVV10": [0.21, 1.31, -0.1, 2.3, 4.0], "optB88-vdW": [1.14, 1.6, 3.8, 5.3], "RPBE": [0.02, 1.06, 2.5, 4.5, 5.9], "bonds_at_the_saddle": "C–C 2.06 Å", "log10_prefactor": 13.8}, {"step": "CH3C(C)CH* → CH2C(C)CH* + H*", "times": "1/6", "rev-vdW-DF2": [0.26, 0.79, 5.4, 6.6, 7.5], "r²SCAN+rVV10": [0.2, 0.78, 5.5, 6.7, 7.6], "optB88-vdW": [0.32, 0.89, 4.4, 5.8, 6.8], "RPBE": [0.4, 0.94, 3.8, 5.3, 6.4], "bonds_at_the_saddle": "C–H 1.50 Å", "log10_prefactor": 13.6}, {"step": "CH2C(C)CH* → CH2C(C)C* + H*", "times": "1/6", "rev-vdW-DF2": [-0.11, 0.54, 9.0, 9.8, 10.3], "r²SCAN+rVV10": [-0.21, 0.5, 9.4, 10.1, 10.6], "optB88-vdW": [-0.01, 0.66, 7.7, 8.7, 9.4], "RPBE": [0.01, 0.69, 7.4, 8.5, 9.2], "bonds_at_the_saddle": "C–H 1.65 Å", "log10_prefactor": 14.5}, {"step": "CH2C(C)C* → CHC(C)C* + H*", "times": "1/6", "rev-vdW-DF2": [0.63, 1.08, 3.4, 5.1, 6.3], "r²SCAN+rVV10": [0.61, 1.11, 3.1, 4.9, 6.1], "optB88-vdW": [0.7, 1.19, 2.2, 4.2, 5.5], "RPBE": [0.7, 1.22, 2.0, 4.0, 5.3], "bonds_at_the_saddle": "C–H 1.72 Å", "log10_prefactor": 14.7}, {"step": "CHC(C)C* → CHCC* + C*", "times": "1/6", "rev-vdW-DF2": [-1.18, 0.61, 7.2, 8.3, 9.1], "r²SCAN+rVV10": [-1.29, 0.68, 6.5, 7.8, 8.6], "optB88-vdW": [-1.16, 0.69, 6.4, 7.6, 8.5], "RPBE": [-1.2, 0.67, 6.6, 7.8, 8.6], "bonds_at_the_saddle": "C–C 1.91 Å", "log10_prefactor": 13.7}, {"step": "CH2CC* → CHCC* + H*", "times": "1/6", "rev-vdW-DF2": [0.16, 0.85, 5.6, 7.0, 8.0], "r²SCAN+rVV10": [0.1, 0.86, 5.6, 7.0, 8.0], "optB88-vdW": [0.21, 0.94, 4.7, 6.3, 7.4], "RPBE": [0.24, 0.93, 4.9, 6.4, 7.5], "bonds_at_the_saddle": "C–H 1.56 Å", "log10_prefactor": 14.5}, {"step": "CHCC* → C2* + CH*", "times": "1/3", "rev-vdW-DF2": [-0.59, 1.07, 2.0, 3.9, 5.2], "r²SCAN+rVV10": [-0.72, 1.1, 1.6, 3.6, 5.0], "optB88-vdW": [-0.48, 1.13, 1.3, 3.3, 4.8], "RPBE": [-0.44, 1.18, 0.7, 2.9, 4.4], "bonds_at_the_saddle": "C–C 2.01 Å", "log10_prefactor": 13.3}, {"step": "CH* → C* + H*", "times": "1/3", "rev-vdW-DF2": [-0.01, 0.87, 5.1, 6.5, 7.5], "r²SCAN+rVV10": [-0.07, 0.88, 5.0, 6.5, 7.5], "optB88-vdW": [0.03, 0.93, 4.4, 6.0, 7.1], "RPBE": [0.01, 0.92, 4.6, 6.1, 7.2], "bonds_at_the_saddle": "C–H 1.57 Å", "log10_prefactor": 14.2}, {"step": "2 C* → C2*", "times": "1/4", "rev-vdW-DF2": [-0.15, 1.61, -4.4, -1.4, 0.7], "r²SCAN+rVV10": [-0.09, 1.7, -5.4, -2.3, 0.0], "optB88-vdW": [-0.25, 1.46, -2.9, -0.1, 1.8], "RPBE": [-0.17, 1.54, -3.7, -0.8, 1.2], "bonds_at_the_saddle": "C–C 2.25 Å", "log10_prefactor": 12.7}, {"step": "dmpd* + H* → Hdmpd*", "times": "11/6", "rev-vdW-DF2": [0.65, 0.83, 3.9, 5.5, 6.6], "r²SCAN+rVV10": [0.75, 0.89, 3.2, 4.9, 6.1], "optB88-vdW": [0.56, 0.86, 3.6, 5.2, 6.4], "RPBE": [0.43, 0.79, 4.3, 5.8, 6.9], "bonds_at_the_saddle": "C–H 1.53 Å", "log10_prefactor": 12.8}, {"step": "Hdmpd* → Hdmpd(g)", "times": "11/6", "rev-vdW-DF2": [3.23, 3.23, -15.3, -9.4, -5.2], "r²SCAN+rVV10": [3.68, 3.68, -20.1, -13.3, -8.6], "optB88-vdW": [3.18, 3.18, -14.7, -8.9, -4.8], "RPBE": [1.56, 1.56, 2.4, 5.3, 7.2], "log10_prefactor": 19.0}, {"step": "RuO(dmpd)* → RuO* + dmpd*", "rev-vdW-DF2": [-0.83, 0.24, 10.3, 10.7, 11.0], "r²SCAN+rVV10": [-0.92, 0.24, 10.3, 10.8, 11.1], "optB88-vdW": [-0.74, 0.31, 9.6, 10.2, 10.6], "RPBE": [-0.85, 0.28, 9.9, 10.4, 10.7], "bonds_at_the_saddle": "Ru–C 3.02 Å", "log10_prefactor": 12.9}, {"step": "RuO* → Ru(s) + O*, as at a kink, with no saddle by assumption", "reaction_energy_eV": {"rev-vdW-DF2": -0.44, "r²SCAN+rVV10": -0.44, "optB88-vdW": -0.43, "RPBE": -0.41}}, {"step": "Ru(dmpd)* + O* → RuO(dmpd)*", "rev-vdW-DF2": [0.59, 0.98, 2.4, 4.2, 5.5], "r²SCAN+rVV10": [0.64, 1.05, 1.7, 3.6, 5.0], "optB88-vdW": [0.56, 0.99, 2.4, 4.2, 5.4], "RPBE": [0.67, 1.11, 1.1, 3.1, 4.5], "bonds_at_the_saddle": "Ru–O 2.40 Å", "log10_prefactor": 12.9}]}, {"dose": "O3", "sum": "7/9 O3(g) + 7/12 C2* → 7/6 CO2(g)", "steps": [{"step": "O3(g) → O3*", "times": "7/9", "rev-vdW-DF2": [-4.0, 0.0, 5.1, 5.0, 5.0], "r²SCAN+rVV10": [-4.37, 0.0, 5.1, 5.0, 5.0], "optB88-vdW": [-4.08, 0.0, 5.1, 5.0, 5.0], "RPBE": [-3.33, 0.0, 5.1, 5.0, 5.0]}, {"step": "O3* → O2* + O*, with no saddle by assumption", "times": "7/9", "note": "Many starts of O3* fell apart as they relaxed on the learned potential PET-MAD, so the simulation lets it split and rejoin with no saddle, beside any path that has one. DFT didn't test that.", "reaction_energy_eV": {"rev-vdW-DF2": -3.34, "r²SCAN+rVV10": -3.54, "optB88-vdW": -3.36, "RPBE": -3.2}}, {"step": "O2* → 2 O*, with no saddle by assumption", "times": "7/9", "note": "Many starts of O2* fell apart as they relaxed on the learned potential PET-MAD, so the simulation lets it split and rejoin with no saddle, beside any path that has one. DFT didn't test that.", "reaction_energy_eV": {"rev-vdW-DF2": -3.57, "r²SCAN+rVV10": -3.83, "optB88-vdW": -3.57, "RPBE": -3.41}}, {"step": "C2* + O* → CCO*", "times": "7/12", "rev-vdW-DF2": [0.94, 2.08, -9.1, -5.3, -2.5], "r²SCAN+rVV10": [1.05, 2.27, -11.1, -6.9, -3.9], "optB88-vdW": [0.93, 2.06, -9.0, -5.1, -2.4], "RPBE": [0.85, 2.01, -8.4, -4.7, -2.0], "bonds_at_the_saddle": "C–O 1.93 Å", "log10_prefactor": 13.0}, {"step": "CCO* → CO* + C*", "times": "7/12", "rev-vdW-DF2": [-0.47, 0.57, 8.2, 9.2, 9.9], "r²SCAN+rVV10": [-0.55, 0.64, 7.4, 8.6, 9.4], "optB88-vdW": [-0.4, 0.54, 8.5, 9.5, 10.2], "RPBE": [-0.33, 0.44, 9.6, 10.4, 10.9], "bonds_at_the_saddle": "C–C 1.89 Å", "log10_prefactor": 14.2}, {"step": "C* + O* → CO*", "times": "7/12", "rev-vdW-DF2": [0.33, 1.22, -0.2, 2.0, 3.6], "r²SCAN+rVV10": [0.4, 1.34, -1.5, 1.0, 2.7], "optB88-vdW": [0.28, 1.19, 0.2, 2.4, 3.9], "RPBE": [0.35, 1.28, -0.9, 1.5, 3.2], "bonds_at_the_saddle": "C–O 1.93 Å", "log10_prefactor": 12.8}, {"step": "CO* + O* → CO2*", "times": "7/6", "rev-vdW-DF2": [0.99, 1.53, -3.2, -0.3, 1.6], "r²SCAN+rVV10": [1.0, 1.62, -4.2, -1.2, 0.9], "optB88-vdW": [0.97, 1.52, -3.1, -0.3, 1.7], "RPBE": [0.99, 1.55, -3.4, -0.5, 1.5], "bonds_at_the_saddle": "O–C 1.83 Å", "log10_prefactor": 13.1}, {"step": "CO2* → CO2(g)", "times": "7/6", "rev-vdW-DF2": [1.19, 1.19, 3.8, 6.0, 7.5], "r²SCAN+rVV10": [1.48, 1.48, 0.7, 3.4, 5.3], "optB88-vdW": [1.13, 1.13, 4.4, 6.5, 7.9], "RPBE": [13.0, 13.1, 13.1], "log10_prefactor": 16.4}]}]}, "competing_reactions": {"fastest_steps_of_each_reactant_and_ligand": {"Ru(dmpd)2*": [{"step": "Ru(dmpd)2* → Ru(CH3C(CH)CHC(CH2)CH3)(dmpd)* + H*", "rev-vdW-DF2": [-1.43, 0.11, 12.8, 12.8, 12.8], "r²SCAN+rVV10": [-1.58, 0.15, 12.4, 12.5, 12.6], "optB88-vdW": [-1.47, 0.13, 12.5, 12.6, 12.7], "RPBE": [-1.51, 0.09, 13.0, 13.0, 13.0], "bonds_at_the_saddle": "C–H 1.39 Å", "log10_prefactor": 13.8}, {"step": "Ru(dmpd)2* → Ru(dmpd)* + dmpd*", "values": "as above"}, {"step": "Ru(dmpd)2* → Ru(CH3C(CH2)CHC(CH2)CH2)(dmpd)* + H*", "rev-vdW-DF2": [-1.42, 0.75, 5.8, 7.0, 7.8], "r²SCAN+rVV10": [-1.6, 0.79, 5.4, 6.6, 7.5], "optB88-vdW": [-1.44, 0.78, 5.5, 6.7, 7.6], "RPBE": [-1.55, 0.64, 7.0, 7.9, 8.6], "bonds_at_the_saddle": "C–H 1.44 Å", "log10_prefactor": 13.6}, {"step": "Ru(dmpd)2* → Ru(dmpd)2(g)", "rev-vdW-DF2": [4.76, 4.76, -34.1, -25.0, -18.6], "r²SCAN+rVV10": [5.45, 5.45, -41.4, -31.0, -23.8], "optB88-vdW": [4.5, 4.5, -31.3, -22.7, -16.7], "RPBE": [1.31, 1.31, 2.7, 5.4, 7.2], "log10_prefactor": 16.9}], "O3*": [{"step": "O3* → O2* + O*, with no saddle by assumption", "values": "as above"}, {"step": "O3* → O2* + O*", "note": "Its lowest proposed path had no saddle. Any further barrier is the height of a pose on that path over the lowest one. In DFT further bonds parted beyond its top.", "rev-vdW-DF2": [-3.34, 10.1, 10.5, 10.7], "r²SCAN+rVV10": [-3.54, 10.0, 10.4, 10.7], "optB88-vdW": [-3.36, 0.18, 10.1, 10.5, 10.7], "RPBE": [-3.2, 0.33, 8.5, 9.2, 9.6], "log10_prefactor": 12.1}, {"step": "O3* → O3(g)", "rev-vdW-DF2": [4.0, 4.0, -26.2, -18.9, -13.8], "r²SCAN+rVV10": [4.37, 4.37, -30.1, -22.1, -16.5], "optB88-vdW": [4.08, 4.08, -27.0, -19.5, -14.3], "RPBE": [3.33, 3.33, -19.0, -13.0, -8.7], "log10_prefactor": 16.3}], "dmpd*": [{"step": "dmpd* → CH3C(CH)CHC(CH2)CH3* + H*", "values": "as above"}, {"step": "dmpd* → CH3C(CH2)CHC(CH2)CH2* + H*", "rev-vdW-DF2": [-0.07, 0.77, 6.0, 7.2, 8.1], "r²SCAN+rVV10": [-0.17, 0.78, 5.9, 7.1, 8.0], "optB88-vdW": [0.03, 0.84, 5.2, 6.5, 7.5], "RPBE": [0.08, 0.9, 4.6, 6.0, 7.1], "log10_prefactor": 13.9}, {"step": "dmpd* + O* → CH3C(CH2)CHC(CH2)CH2* + OH*", "rev-vdW-DF2": [0.33, 1.76, -4.5, -1.5, 0.7], "r²SCAN+rVV10": [0.27, 1.8, -4.9, -1.8, 0.4], "optB88-vdW": [0.4, 1.83, -5.2, -2.0, 0.2], "RPBE": [0.41, 2.05, -7.5, -4.0, -1.5], "log10_prefactor": 14.0}]}, "the_precursor_alone": {"about": "One dose and purge of the precursor on the clean face at 400 °C, in rev-vdW-DF2's simulation.", "gases_given_off_less_taken_up_per_nm2": {"H2(g)": 14, "Ru(dmpd)2(g)": -1.4, "Hdmpd(g)": 0.16}, "left_on_each_nm2": {"C2*": 8.9}, "one_of_its_routes": "Ru(dmpd)2(g) → Ru(s) + 11 H2(g) + 7 C2*", "steps": [{"step": "Ru(dmpd)2(g) → Ru(dmpd)2*", "values": "as above"}, {"step": "Ru(dmpd)2* → Ru(CH3C(CH)CHC(CH2)CH3)(dmpd)* + H*", "values": "as above"}, {"step": "Ru(CH3C(CH)CHC(CH2)CH3)(dmpd)* → Ru(dmpd)* + CH3C(CH)CHC(CH2)CH3*", "rev-vdW-DF2": [-0.47, 1.1, 1.9, 4.0, 5.5], "r²SCAN+rVV10": [-0.51, 1.23, 0.6, 2.9, 4.5], "optB88-vdW": [-0.4, 1.08, 2.2, 4.2, 5.6], "RPBE": [-0.64, 0.8, 5.1, 6.6, 7.7], "bonds_at_the_saddle": "Ru–C 3.05 Å", "log10_prefactor": 13.7}, {"step": "Ru(dmpd)* → Ru* + dmpd*", "rev-vdW-DF2": [-0.26, 0.26, 9.8, 10.3, 10.6], "r²SCAN+rVV10": [-0.3, 0.26, 9.9, 10.3, 10.7], "optB88-vdW": [-0.23, 0.25, 9.9, 10.4, 10.7], "RPBE": [-0.23, 0.39, 8.5, 9.2, 9.7], "bonds_at_the_saddle": "Ru–C 2.69 Å", "log10_prefactor": 12.6}, {"step": "dmpd* → CH3C(CH)CHC(CH2)CH3* + H*", "values": "as above"}, {"step": "CH3C(CH)CHC(CH2)CH3* → CH3C(CH)CHC(CH)CH3* + H*", "times": "2", "values": "as above"}, {"step": "CH3C(CH)CHC(CH)CH3* → CH3C(C)CHC(CH)CH3* + H*", "times": "2", "values": "as above"}, {"step": "CH3C(C)CHC(CH)CH3* → CH3C(CH)CHC(C)CH2* + H*", "times": "2", "values": "as above"}, {"step": "CH3C(CH)CHC(C)CH2* → CH3C(C)CHC(C)CH2* + H*", "times": "2", "values": "as above"}, {"step": "CH3C(C)CHC(C)CH2* → CH3C(C)CH* + CH2CC*", "times": "2", "values": "as above"}, {"step": "CH3C(C)CH* → CH2C(C)CH* + H*", "times": "2", "values": "as above"}, {"step": "CH2C(C)CH* → CH2C(C)C* + H*", "times": "2", "values": "as above"}, {"step": "CH2C(C)C* → CHC(C)C* + H*", "times": "2", "values": "as above"}, {"step": "CHC(C)C* → CHCC* + C*", "times": "2", "values": "as above"}, {"step": "CH2CC* → CHCC* + H*", "times": "2", "values": "as above"}, {"step": "CHCC* → C2* + CH*", "times": "4", "values": "as above"}, {"step": "CH* → C* + H*", "times": "4", "values": "as above"}, {"step": "2 C* → C2*", "times": "3", "values": "as above"}, {"step": "2 H* → H2*, with no saddle by assumption", "times": "11", "note": "Many starts of H2* fell apart as they relaxed on the learned potential PET-MAD, so the simulation lets it split and rejoin with no saddle, beside any path that has one. DFT didn't test that.", "reaction_energy_eV": {"rev-vdW-DF2": 0.68, "r²SCAN+rVV10": 0.75, "optB88-vdW": 0.67, "RPBE": 0.64}}, {"step": "H2* → H2(g)", "times": "11", "rev-vdW-DF2": [0.61, 0.61, 7.9, 9.0, 9.7], "r²SCAN+rVV10": [0.76, 0.76, 6.3, 7.6, 8.5], "optB88-vdW": [0.55, 0.55, 8.5, 9.5, 10.1], "RPBE": [0.41, 0.41, 10.0, 10.7, 11.1], "log10_prefactor": 14.3}, {"step": "Ru* → Ru(s)", "reaction_energy_eV": {"rev-vdW-DF2": -0.42, "r²SCAN+rVV10": -0.42, "optB88-vdW": -0.39, "RPBE": -0.36}}]}, "by_thermodynamics": {"about": "Each reactant's most favourable overall reaction by itself or with the film, whatever its rate, among the calculated solids and this network's gases, by rev-vdW-DF2's free energy at 300 °C.", "Ru(dmpd)2": {"reaction": "Ru(dmpd)2(g) → Ru(s) + 17/2 C(s) + 11/2 CH4(g)", "electronic energy, and free energy at 200, 300 and 400 °C with each gas at 1 bar, in eV": {"rev-vdW-DF2": [-5.66, -8.75, -9.32, -9.88], "r²SCAN+rVV10": [-5.77, -8.85, -9.43, -9.98], "optB88-vdW": [-5.76, -8.85, -9.42, -9.97], "RPBE": [-5.35, -8.43, -9.01, -9.56]}, "agreement": "The functionals agree on the sign at 300 °C, where they differ by up to 0.42 eV, or 5% of its mean size."}, "O3": {"reaction": "3/2 Ru(s) + O3(g) → 3/2 RuO2(s)", "electronic energy, and free energy at 200, 300 and 400 °C with each gas at 1 bar, in eV": {"rev-vdW-DF2": [-6.59, -5.51, -5.3, -5.09], "r²SCAN+rVV10": [-7.4, -6.32, -6.11, -5.9], "optB88-vdW": [-7.05, -5.96, -5.75, -5.54], "RPBE": [-5.23, -4.15, -3.94, -3.73]}, "agreement": "The functionals agree on the sign at 300 °C, where they differ by up to 2.17 eV, or 41% of its mean size."}}, "decomposition_in_the_gas": {"method": "Single points in Gaussian bases in our DFT code, on PBE0-D3(BJ) structures, for the single steps that a search with the learned potential OrbMol-v2 found likeliest. Saddles have transition-state theory's rates, and bonds that break without one a ceiling, from rejoining at every collision. The rates are for 10 Pa of the vapour in 100 Pa of N2, and are forward ones alone, so less is lost where the products rejoin. Surfaces, chains and routes of several steps aren't counted, and can be far faster. Against 5 measured rates of silanes' and aluminium alkyls' eliminations at high pressure, the rates were off by a mean factor of 18.1 in ωB97M-V, 19.8 in PBE0-D3(BJ) and 86.0 in r²SCAN-D4. As free-energy barriers, in ωB97M-V, 8 differences between them of over 0.2 eV (0.68 on average) were 29% off, and 100% had the right sign. So ωB97M-V missed our pass mark (tenfold, with differences under 50% off and 85% right in sign). No transition metal's rate was checked, nor the slowing at low pressure. These rates aren't in the simulation.", "Ru(dmpd)2": {"fastest_at_400_°C": "Ru(dmpd)2 → Ru(CH3C(CH2)CHC(CH2)CH2) + Hdmpd", "log10 of a ceiling on the calculated channels' forward rate per second at 200, 300 and 400 °C": {"ωB97M-V": [-21.6, -14.0, -8.7], "PBE0-D3(BJ)": [-21.3, -13.8, -8.5], "r²SCAN-D4": [-21.9, -14.2, -8.9], "ωB97M(2)": [-26.0, -18.2, -12.5], "CCSD(T)": [-24.2, -16.2, -10.5]}}, "O3": {"fastest_at_400_°C": "O3 → O2 + O", "log10 of a ceiling on the calculated channels' forward rate per second at 200, 300 and 400 °C": {"ωB97M-V": [0.5, 1.8, 2.7], "PBE0-D3(BJ)": [0.5, 1.8, 2.7], "r²SCAN-D4": [-1.4, 0.2, 1.4], "ωB97M(2)": [0.3, 1.6, 2.5], "CCSD(T)": [-1.6, 0.1, 1.3]}}}}, "simulated_growth": {"about": "Simulated every 25 °C. Growth is the metal's atoms a nm² in the last cycle, and counts from 0.15. It's unlimited, as in chemical vapour deposition, if it's over 30 or if a dose of the precursor by itself still deposits over a quarter as much after 200 to 1,900 s of it, on the shared steps, which lack any traps or routes that this cycle's add. That deposit may then still be changing, by tenfold or more. What one reactant deposits otherwise is named at about that share, and etching is a net loss of the metal. Such rates assume an endless supply of gas. Self-limited growth needn't be saturated, since the cycle may clear the residues that stop a reactant by itself. A window is where growth is self-limited, the metal's share of the deposit is within 9 at.% of the film's, the precursor doesn't go on depositing with its residues, and no foreign solid is named. One is named only if it's favoured at the end of every dose (in unlimited growth, of the precursor's), among the elements and the incomplete set of compounds, nearly all binary, that were calculated. The face also has to hold over one atom a nm² of each of its foreign elements, even if only in whole ligands, so a solid may be favoured within a window too. Of several, the one that gains most for each of its atoms is named, though another may be more stable. Wherever growth passed those tests as self-limited, up to five cycles were also run with the precursor's dose 100 times as long, and likewise with that of any co-reactant with Al or Zn. The precursor's part of a deposit is its metal, and that co-reactant's is all the rest. Unless that part was then under 4.5 atoms a nm², or under 7.5 times the usual growth, whole runs followed with the dose 10 and 100 times as long, and one that swings gives its mean. A rise from one length to the next is steep if each usual dose's length adds over 0.15 atoms a nm², and over a quarter of the usual growth. Growth doesn't count as self-limited where that part passes 45 atoms a nm² (80 for the precursor on a metal, with a co-reactant of Si or B, or with one of Al or Zn where the precursor alone deposits under 0.15) with or after a steep rise, even if it then levels off. Where the hundredfold dose gave under 45, but over 13.5 and over 22.5 times the usual growth, a dose 1,000 times as long was run too, which counts only if its own rise is steep. All those runs start from the clean face, which a longer dose can poison sooner, so a rise can be missed. The amounts are given up to 400 °C, and not for the further runs. All four functionals put every checked deposition from a halide, a carbonyl or RuO4 too far uphill, by about half of its enthalpy's mean size, so a lack of growth, or etching, may be false even where they agree.", "doubt": "In the model all sites are alike, and each fragment and top has the best place that was found, so on this face every site can act as the step's edge, and the terraces have no paths of their own. As the precursor lands, a ligand already lets go of much of its hold on the metal, so its binding includes that, and its first barriers aren't those of the whole molecule. Whether a search finds such a form is partly chance, and can make similar precursors' binding differ by over 2 eV. The precursor's carbon has no sink in the model's main runs, so any that stays shuts the face, and limits the growth by assumption. A lack of deposition by the precursor alone, or a window's upper end, is therefore no sign that it's stable. In the other limit, if its carbon can also become graphite with no barrier, which may be too easy, the precursor alone first goes on depositing at 175 °C in rev-vdW-DF2. Only bare C atoms and chains become graphite, so any other fragments can jam the face, and delay that by over 100 K. RuO2 or RuO3 leaves as fast as its vapour pressure in the model allows at 550 to 650 °C in rev-vdW-DF2; 600 to 650 °C in r²SCAN+rVV10; 525 to 650 °C in optB88-vdW; 400 to 600 °C in RPBE. That rate is an upper bound, and the pressure can be several powers of ten off, so any etching, onset or end of growth there is unsure. Up to 400 °C the film is etched as RuO4 in only some functionals (275 to 400 °C in RPBE), so that may be their error. Near or below the simulated amounts of O*, DFT's layers rebuild the face or react, so their saturation is unsure, and a real face may go on reacting. Whether rev-vdW-DF2 has a window rests on which adsorbates are assumed to crowd each other.", "rev-vdW-DF2": {"outcomes": {"50 to 125 °C": "no growth of Ru, with solid RuO2 favoured", "150 °C": "self-limited growth, with solid RuO2 favoured", "175 to 475 °C": "self-limited growth", "500 to 650 °C": "etching"}, "°C": [100, 150, 200, 250, 300, 350, 400], "Ru in a cycle": [0, 1.2, 3.9, 3.3, 3.1, 2.7, 2.1], "Ru from the precursor alone, with no sink for its carbon": [0.0058, 0, 0, 0, 0, 0, 0], "Ru from the precursor alone, if its residues can form solids, and its carbon graphite, with no barrier": [0.0087, 0, 6.5, 6.1, 17, 140, 960], "C left in broken ligands by its first dose": [10, 17, 17, 17, 18, 18, 18], "at_125_°C_where_the_cycles_give_no_growth": {"left_on_each_nm2": {"O*": 18, "RuO(dmpd)*": 1.8, "CHCC*": 0.3}, "most_limiting_step": "None was confirmed. Making Ru(CH3C(CH)CHC(CH2)CH3)* → Ru* + CH3C(CH)CHC(CH2)CH3* ten times faster both ways raises the growth a few cycles later from 6.9e-08 to 6.4e-07, the most of 39 tried that pile up no residue, but that gain fades. Over the last 20 of 200 more cycles the mean growth is 5.5e-08 with that haste, and 5.4e-08 without. No other step was followed so long."}}, "r²SCAN+rVV10": {"outcomes": {"50 to 150 °C": "no growth of Ru, with solid RuO2 favoured", "175 °C": "self-limited growth, with solid RuO2 favoured", "200 to 500 °C": "self-limited growth", "525 to 650 °C": "etching"}, "°C": [100, 150, 200, 250, 300, 350, 400], "Ru in a cycle": [0, 0, 4.3, 4.1, 3.9, 3.6, 3.1], "Ru from the precursor alone, with no sink for its carbon": [0.016, 0, 0, 0, 0, 0, 0], "Ru from the precursor alone, if its residues can form solids, and its carbon graphite, with no barrier": [0.012, 0, 0.099, 5.6, 7.2, 28, 200], "C left in broken ligands by its first dose": [8.2, 12, 18, 18, 18, 18, 18], "at_150_°C_where_the_cycles_give_no_growth": {"left_on_each_nm2": {"O*": 18, "RuO(dmpd)*": 1.6, "CHCC*": 0.82, "CH2C(C)CCCH*": 0.12}, "most_limiting_step": "Ru(CH3C(CH)CHC(CH2)CH3)* → Ru* + CH3C(CH)CHC(CH2)CH3*, in the dose and purge of O3. Its barrier on the bare face is 1.56 eV. Made ten times faster both ways, it raises the growth a few cycles later from 9.3e-08 to 7.7e-07, the most of 43 tried that pile up no residue. Over the last 20 of 200 more cycles the mean growth is 2.4e-07 with that haste, and 8.3e-08 without. It makes a bare adatom, which real growth may not need."}}, "optB88-vdW": {"outcomes": {"50 to 150 °C": "no growth of Ru, with solid RuO2 favoured", "175 to 225 °C": "self-limited growth, with solid RuO2 favoured", "250 to 475 °C": "self-limited growth", "500 to 650 °C": "etching"}, "°C": [100, 150, 200, 250, 300, 350, 400], "Ru in a cycle": [0, 0, 1.4, 2.6, 2.7, 2.4, 1.9], "Ru from the precursor alone, with no sink for its carbon": [0, 0, 0, 0, 0, 0, 0], "Ru from the precursor alone, if its residues can form solids, and its carbon graphite, with no barrier": [0, 0.014, 6.3, 4.8, 8.6, 65, 480], "C left in broken ligands by its first dose": [17, 18, 18, 18, 18, 18, 18], "at_150_°C_where_the_cycles_give_no_growth": {"left_on_each_nm2": {"O*": 18, "RuO(dmpd)*": 1.9, "CHCC*": 0.092}, "most_limiting_step": "Ru(dmpd)* → Ru* + dmpd*, in the dose and purge of Ru(dmpd)2. Its barrier on the bare face is 0.25 eV. Made ten times faster both ways, it raises the growth a few cycles later from 1.2e-08 to 8e-08, the most of 54 tried that pile up no residue. Over the last 20 of 200 more cycles the mean growth is 6.7e-08 with that haste, and 7.2e-09 without. It makes a bare adatom, which real growth may not need."}}, "RPBE": {"outcomes": {"50 to 125 °C": "no growth of Ru, with solid RuO2 favoured", "150 to 225 °C": "self-limited growth", "250 °C": "no growth of Ru", "275 to 650 °C": "etching"}, "°C": [100, 150, 200, 250, 300, 350, 400], "Ru in a cycle": [0, 0.97, 0.85, -0.066, -170, -2800, -22000], "Ru from the precursor alone, with no sink for its carbon": [0, 0, 0, 0, 0, 0, 0], "Ru from the precursor alone, if its residues can form solids, and its carbon graphite, with no barrier": [0, 0, 0.61, 1.7, 8.5, 390, 1000], "C left in broken ligands by its first dose": [18, 18, 17, 17, 17, 16, 13], "at_125_°C_where_the_cycles_give_no_growth": {"left_on_each_nm2": {"O*": 13, "RuO(dmpd)*": 1.4, "CHCC*": 1.4, "CH2C(C)CCCH*": 0.14}}}, "rev-vdW-DF2, if every adsorbate crowds every other": {"50 to 75 °C": "no growth of Ru", "100 °C": "no growth of Ru, with solid RuO2 favoured", "125 to 150 °C": "no growth of Ru, with solid C favoured", "175 to 400 °C": "no growth of Ru, with solid RuO2 favoured", "425 to 450 °C": "etching, with solid RuO2 favoured", "475 to 650 °C": "etching"}}, "one_simulated_cycle": {"about": "Cycle 3 of rev-vdW-DF2's simulation at 300 °C, on each nm². Only the largest amounts are given.", "doses": [{"dose": "Ru(dmpd)2", "gases_given_off_less_taken_up": {"H2(g)": 18, "CO(g)": 9.6, "H2O(g)": 3.2, "Ru(dmpd)2(g)": -3.1, "Hdmpd(g)": 2.1, "CO2(g)": 1.3}, "left_after_its_purge": {"C2*": 8.8}}, {"dose": "O3", "gases_given_off_less_taken_up": {"O2(g)": 24000000, "O3(g)": -16000000, "CO2(g)": 18}, "left_after_its_purge": {"O*": 15}}]}, "simulated_window_up_to_400_°C": {"rev-vdW-DF2": "175 to 400 °C", "r²SCAN+rVV10": "200 to 400 °C", "optB88-vdW": "250 to 400 °C", "RPBE": "150 to 225 °C", "agreement": "All have one, but no temperature is in all of them.", "rev-vdW-DF2, if every adsorbate crowds every other": "none", "what the precursor's own deposition leaves of each window if its carbon can also become graphite with no barrier": {"rev-vdW-DF2": "none", "r²SCAN+rVV10": "200 °C", "optB88-vdW": "none", "RPBE": "150 to 175 °C"}, "caveat": "Within rev-vdW-DF2's window, a long dose of the precursor by itself favours solid C. It might go on decomposing on that solid, which the model can't show, so a real window may end far lower.", "solids_within_a_cycle": "At 300 °C rev-vdW-DF2 favours solid C after Ru(dmpd)2, by 0.64 eV an atom; and RuO2 after O3, by 0.68 eV an atom. The model keeps such atoms on top, for another dose to remove, so a real film may be less pure, or that solid.", "self-limited growth, without the window's other conditions": {"rev-vdW-DF2": "150 to 400 °C", "r²SCAN+rVV10": "175 to 400 °C", "optB88-vdW": "175 to 400 °C", "RPBE": "150 to 225 °C"}}}